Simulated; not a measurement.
{"property": "capture of carriers at a defect's level", "host": "monoclinic HfO₂", "formula": "HfO2", "space_group": "P2_1/c", "defect": "Os on a site of Hf", "symbol": "Os_Hf", "level": "(+3/+2)", "series": ["Capture at the levels of Os_Hf in monoclinic HfO₂", "Capture at the (+3/+2) level of Os_Hf in monoclinic HfO₂, alone and with a neighbouring defect", "Capture at the (+3/+2) level of defects on a site of Hf in monoclinic HfO₂", "Capture at the (+3/+2) level of Os on a cation's site, in several hosts"], "method": "Every value is calculated by DFT, and not measured, in our plane-wave PAW DFT code. Each is under its method's name: the screened hybrid HSE06; DD-r²SCAN, which is r²SCAN with a share of 1/ε∞ = 0.22 of unscreened exact exchange; the middle-range hybrid HISS; or plain r²SCAN, whose gap is too narrow. The cell has 144 sites, on r²SCAN's lattice, with one mean-value k-point and smooth cutoffs centred on 510 eV (HSE06 and HISS) and 540 eV (DD-r²SCAN and r²SCAN). Each charge's start came from a search of many sites, shapes and spins in r²SCAN and HSE06. HSE06 relaxed those starts. To find two states that a downhill path joins, one charge's structure is then given the other charge and relaxed. Each method relaxed both states at those spins, and followed each along the line through the minima, with closed shells kept unpolarised. Lower electronic states were searched for at both minima's structures, and not at the other points. The points take a looser SCF tolerance than the default, which moved a test's energy by under 0.2 meV. Where the carrier leaves its orbital on the defect, the difference of the two curves is extended as a straight line. Levels have Kumagai and Oba's correction (Phys. Rev. B 89, 195205), and count from that method's own band edges. The ions beyond the cell are added, as a second vibration that a point charge displaces, to the relaxation energies, Huang–Rhys factors, light, barriers and cross-sections. Cross-sections follow Alkauskas, Yan and Van de Walle (Phys. Rev. B 90, 075202), on each method's anharmonic curves. All take HSE06's electron–phonon coupling with the bands within 26 meV of the edge, uncorrected for the cell's charge, and a point charge's Sommerfeld factor at HSE06's harmonic mean mass. That analysis is by our own code. There is no spin–orbit coupling, dispersion term, vibrational entropy or narrowing of the gap by vibrations.", "lab_check": {"result": "This kind missed most of the marks that were set before it was compared with measurements. Only its levels passed. The figures are HSE06's, mostly for Si, Ge and GaN, and no gate oxide or silicon nitride was checked.", "levels": "Passed in HSE06 and DD-r²SCAN, and missed in the other two. 55 of 57 were found, and missed by 0.13 eV on average (10% of the gap), and by up to 0.67. DD-r²SCAN's missed by 0.13, HISS's by 0.18 and r²SCAN's by 0.28. Differences within a host missed by 0.14 eV, which is 90% of their mean size, though those over 0.2 eV had the right sign in 93% of pairs. The only three in oxides (Ga₂O₃ and ZnO) were all about 0.4 eV too shallow (34 to 71% of their depth). HSE06's gaps of GaN and AlN are 8% too narrow, and the other hybrids' 5 to 16% too wide. Oxides' gaps may be further off.", "relaxation_energies": "Missed. 20 were too large by 0.17 eV on average (53% of the measured mean), as an offset and not a factor, and the other hybrids' were larger still. In GaN about 0.07 eV of that comes from how the measured ones are defined. Changes within a host were good to 28%, and those over 0.1 eV had the right sign in 96% of pairs. Ten phonon energies were 37% too low, largely as they leave out the ions beyond the cell.", "light": "Missed. All 16 energies were too low, by 0.45 eV on average (17%; DD-r²SCAN's missed by 12% and HISS's by 11%) and by up to 1.3 in ZnO, though changes over 0.2 eV within a host all had the right sign. Ten widths in GaN were within 11% on average, but their order was unreliable.", "cross_sections": "Missed badly. 30 of 44 got a value. The 16 that release under three times their relaxation energy were off by a median factor of 10, and by up to 10⁵. The other 14 were off by a median factor of about 6,000, and by up to 10¹⁰ or more, nearly all too low, as were all 7 at attractive centres.", "barriers": "Missed. The cross-sections' own had a value for only 11, which missed by 0.02 eV on average, or as much as their size. Of the 16 classical barriers on the curves, 8 were under 0.1 eV, and the rest were 0.12 to 2.3 eV. So a high barrier or a small cross-section here doesn't show that the real capture is slow."}, "known_error": "A random sample, of 69 levels of 25 defects, was repeated in HSE06 in a cell about twice as large, at one k-point. In gaps over 2 eV the levels moved by 0.3% of the gap on average, the relaxation energies by 1.5% of their mean and the barriers by 5% of theirs. In narrower gaps those were 1.3%, 7% and 27%, the last mostly in a few cases. Cross-sections typically moved under twofold, but at worst by over 10⁵ (in Ge). By the later, fuller set of those repeats, about one in nine distances between the minima, and one in seven Huang–Rhys factors, moved by 10% or more. Searching 26 crossings in all coordinates changed their barriers by about 20% of their mean, and lowered 5 by over 0.1 eV. In a small cell, VASP's HSE06 repeated 172 sums of the two relaxation energies to 0.3% of their mean in the wider gaps, and to 0.5% in the narrower. In one more it ended in another electronic state, and was 55% higher. A barrier that rests on an extended curve is rough. Searching 47 defects again, with three times the random moves, found a state that was over 0.1 eV lower at 5 of their 154 stable charges (3%), all in oxides.", "definitions": "Q is the mass-weighted distance along the straight line from the higher charge's minimum (x = 0) to the lower's (x = 1). A charge's relaxation energy is its energy at the other's structure above its own minimum. Its phonon energy is from the cell's curvature along Q about that minimum, and its Huang–Rhys factor counts the phonons in its relaxation. A barrier on the curves is the least classical energy at which the two states meet, with the carrier at its band's edge. Tunnelling or a crossing off the line can make a real activation energy far lower, and a repulsive centre's field adds to it. Marcus's is (released − λ)²/4λ, for the mean relaxation energy λ, where the two are within twofold. A capture is inverted if it releases more than the final charge's relaxation energy. Light's energies are vertical ones, between the level and that band's edge. They're given where they lie in the gap and both charges keep the carrier on the defect, and don't show that it glows. A width is at half height, for a Gaussian. It takes one vibration along the line for all those in the cell, and so is narrower than they would give wherever soft and stiff ones both take part. A cross-section is for direct capture by many phonons alone, into one final structure, and is the coefficient over √(3kT/m), with the density-of-states mass. It leaves out capture through excited or hydrogen-like states, other vibrations, Auger capture and light, so a real one can be far larger. The carrier is taken to be in its band, though many oxides trap holes by themselves. A host's atom between the sites, with an empty site beside it, has sometimes just swung aside by about 1 Å, with its bonds whole. A small v is a vacancy.", "notes_with_values_in_HSE06_unless_they_name_another_method": ["In this host HSE06 traps a hole with no defect, about 0.11 eV from its band's edge. So a defect binds one only by as much as its level is deeper than that.", "Some of these results are doubtful; see the notes after them."], "band_gap_eV": {"HSE06": 5.72, "DD-r²SCAN": 6.58, "HISS": 6.58, "r²SCAN": 4.59}, "level_above_valence_band_eV": {"HSE06": 0.45, "DD-r²SCAN": 0.69, "HISS": 0.59, "r²SCAN": 0.01}, "distance_between_the_minima_u½Å": {"HSE06": 2.16, "DD-r²SCAN": 2.2, "HISS": 2.24, "r²SCAN": 1.9}, "longest_move_of_an_atom_Å": {"HSE06": 0.11, "DD-r²SCAN": 0.11, "HISS": 0.12, "r²SCAN": 0.09}, "part_of_each_relaxation_energy_from_ions_beyond_the_cell_eV": 0.28, "states": [{"charge": 3, "net_spin_μB": 1, "structure_in_HSE06": "One Os lies on a 7-fold site of Hf, with 7 O at 1.82 to 2.16 Å.", "relaxation_is_a_rough_one_from_an_extended_curve_in": "r²SCAN", "relaxation_energy_eV": {"HSE06": 0.81, "DD-r²SCAN": 0.83, "HISS": 0.91, "r²SCAN": 0.65}, "phonon_energy_meV": {"HSE06": 32, "DD-r²SCAN": 32, "HISS": 34, "r²SCAN": 30}, "Huang_Rhys_factor": {"HSE06": 20.0, "DD-r²SCAN": 21.0, "HISS": 22.0, "r²SCAN": 16.0}}, {"charge": 2, "net_spin_μB": 2, "structure_in_HSE06": "One Os lies on a 7-fold site of Hf, with 7 O at 1.88 to 2.08 Å.", "relaxation_energy_eV": {"HSE06": 0.89, "DD-r²SCAN": 0.92, "HISS": 0.99, "r²SCAN": 0.75}, "phonon_energy_meV": {"HSE06": 33, "DD-r²SCAN": 33, "HISS": 34, "r²SCAN": 32}, "Huang_Rhys_factor": {"HSE06": 22.0, "DD-r²SCAN": 23.0, "HISS": 24.0, "r²SCAN": 18.0}}], "electron_capture": {"reaction": "Os_Hf(+3) + e⁻ → Os_Hf(+2)", "centre": "attractive", "energy_released_eV": {"HSE06": 5.27, "DD-r²SCAN": 5.89, "HISS": 5.98, "r²SCAN": 4.57}, "barrier_on_the_curves_eV": {"HSE06": "over 2.5", "DD-r²SCAN": "over 2.5", "HISS": "over 2.5", "r²SCAN": "over 2.5"}, "Marcus's_barrier_eV": {"HSE06": "over 2.5", "DD-r²SCAN": "over 2.5", "HISS": "over 2.5", "r²SCAN": "over 2.5"}, "emitted_light_eV": {"HSE06": 4.38, "DD-r²SCAN": 4.97, "HISS": 4.99, "r²SCAN": 3.83}, "its_width_at_0_K_eV": {"HSE06": 0.5, "DD-r²SCAN": 0.51, "HISS": 0.52, "r²SCAN": 0.47}, "doubts_on_the_cross_section": "In HSE06 the capture releases over three times its relaxation energy, where one vibration gives far too little, and other routes usually take over. An attractive centre often captures much faster through its hydrogen-like states.", "direct_multiphonon_cross_section_at_300_K_cm²": {"HSE06": "under 1e-24", "DD-r²SCAN": "under 1e-24", "HISS": "under 1e-24", "r²SCAN": "under 1e-24"}, "in_HSE06": {"coupling_eV_per_u½Å": 0.0085, "coupling_taken_at": "Os_Hf(+2)", "Sommerfeld_factor_at_300_K": 31.0}}, "hole_capture": {"reaction": "Os_Hf(+2) + h⁺ → Os_Hf(+3)", "centre": "repulsive", "energy_released_eV": {"HSE06": 0.45, "DD-r²SCAN": 0.69, "HISS": 0.59, "r²SCAN": 0.01}, "barrier_on_the_curves_eV": {"HSE06": 0.04, "DD-r²SCAN": 0.01, "HISS": 0.03}, "Marcus's_barrier_eV": {"HSE06": 0.05, "DD-r²SCAN": 0.01, "HISS": 0.03, "r²SCAN": 0.17}, "absorbed_light_that_frees_the_carrier_eV": {"HSE06": 1.34, "DD-r²SCAN": 1.61, "HISS": 1.59, "r²SCAN": 0.76}, "doubts_on_the_cross_section": "A point charge overstates the repulsion of so heavy or weakly screened a carrier.", "direct_multiphonon_cross_section_at_300_K_cm²": {"HSE06": 1.3e-23, "DD-r²SCAN": 5.1e-23, "HISS": 2.1e-23, "r²SCAN": "under 1e-24"}, "its_range_among_the_hybrids_in_decades": 0.6, "in_HSE06": {"coupling_eV_per_u½Å": 0.0007, "coupling_taken_at": "Os_Hf(+3)", "Sommerfeld_factor_at_300_K": 6.9e-06, "coefficient_at_300_K_cm³_per_s": 8.3e-17, "cross_section_cm²": {"150 K": "under 1e-24", "450 K": 7.6e-23}, "its_activation_energy_near_300_K_eV": 0.13}}, "agreement_between_methods": {"the_level_lies": {"in the gap's lower half": "HSE06, DD-r²SCAN, HISS and r²SCAN"}, "the_lower_barrier_on_the_curves_is": {"the hole's": "HSE06, DD-r²SCAN, HISS and r²SCAN"}, "the_electron's_capture_is": {"inverted": "HSE06, DD-r²SCAN, HISS and r²SCAN"}, "the_hole's_capture_is": {"not inverted": "HSE06, DD-r²SCAN, HISS and r²SCAN"}, "range_of_λ_among_the_hybrids_as_percent_of_its_mean": 12}, "atoms_in_HSE06": {"orbital_that_takes_the_carrier": "By Löwdin's projections at x = 0.5 and one k-point, which can make like atoms differ, it has 44% on Os1 (mostly d), 19% on O1 (mostly p), 8% on O2 (mostly p), 6% on O3 (mostly p) and 5% on O5 (mostly p), and 1% on the half of the atoms that is furthest from the defect.", "bonds_and_near_distances_that_change_most_Å_from_+3_to_+2": ["Hf3–O1 2.285 → 2.169", "O1–Os1 1.822 → 1.930", "Hf2–O3 2.411 → 2.306", "Hf1–O1 2.276 → 2.190", "O3–Os1 1.935 → 2.019", "Hf4–O2 2.305 → 2.220"], "columns": "atom | place at x = 0, in Å from the defect's middle | move to x = 1, in Å | moments at x = 0 and 1, in μB | Bader charges likewise", "nearest_atoms": ["Os1 | 0.00 0.00 0.00 | -0.02 0.04 0.02 | 0.66 1.34 | 2.81 2.64", "O1 | 1.06 -1.33 -0.65 | 0.06 -0.02 -0.04 | 0.02 0.17 | -1.01 -1.16", "O2 | 1.47 1.07 0.22 | 0.07 -0.01 -0.01 | 0.10 0.14 | -1.03 -1.12", "O3 | -0.55 1.37 -1.25 | -0.04 0.04 -0.09 | 0.07 0.08 | -1.15 -1.24", "O4 | -1.45 -0.99 0.85 | -0.04 -0.03 0.05 | 0.04 0.06 | -1.17 -1.23", "O5 | 0.66 -0.55 1.75 | 0.04 -0.05 -0.01 | 0.02 0.05 | -1.15 -1.19", "O6 | -1.06 -0.93 -1.55 | -0.01 0.02 0.04 | 0.00 0.00 | -1.22 -1.23", "O7 | -1.03 1.49 1.17 | 0.03 0.00 -0.03 | 0.02 0.04 | -1.30 -1.29", "Hf1 | 0.41 -2.15 -2.67 | 0.02 0.04 0.05 | 0.01 0.01 | 2.78 2.78", "Hf2 | -1.82 0.47 -3.08 | 0.02 0.02 0.02 | 0.00 0.01 | 2.78 2.78", "Hf3 | 2.96 -2.57 -0.41 | -0.06 0.03 -0.01 | 0.00 0.01 | 2.77 2.78", "Hf4 | 2.93 2.71 -0.50 | -0.02 -0.03 0.02 | 0.00 0.01 | 2.79 2.79"]}, "curves_in_HSE06": {"columns": "x | Q in u½Å | the cell's energy in eV above its own minimum, of Os_Hf(+3) | of Os_Hf(+2). Brackets mark a point that the curve leaves out, as one charge's electrons are changing their state there or before it, and a dash one that wasn't obtained.", "points": ["-1.97 | -4.25 | 2.625 | 5.917", "-1.48 | -3.21 | 1.420 | 4.019", "-1.00 | -2.16 | 0.617 | 2.540", "-0.51 | -1.09 | 0.150 | 1.404", "0.00 | 0.00 | 0.000 | 0.607", "0.25 | 0.54 | 0.035 | 0.339", "0.50 | 1.08 | 0.136 | 0.149", "0.75 | 1.62 | 0.300 | 0.037", "1.00 | 2.16 | 0.523 | 0.000", "1.48 | 3.21 | (0.961) | 0.138", "2.01 | 4.35 | – | 0.599", "2.55 | 5.51 | – | 1.403", "3.10 | 6.71 | – | 2.608"]}, "host_crystal": {"primitive_cell_Å": ["5.1136 0.0000 -0.0068", "0.0000 5.1816 0.0000", "-0.8647 0.0000 5.2237"], "supercell_matrix": [[-1, 2, -1], [1, 2, 1], [2, -1, -1]], "nearest_image_Å": 12.4, "means_over_directions_in_r²SCAN": {"optical_permittivity": 4.55, "static_permittivity": 17.6, "mean_longitudinal_optical_phonon_meV": 83}, "masses_of_one_band_and_valley_in_HSE06": {"electron": {"density_of_states": 1.6, "harmonic_mean": 1.3}, "hole": {"density_of_states": 3.1, "harmonic_mean": 2.7}}}, "notes_on_the_results": {"notes_with_values_in_HSE06_unless_they_name_another_method": ["With no defect, this host traps two holes in HSE06 as an O–O bond, and this level is little deeper than that, if at all. "]}, "run_times": ["HSE06 relaxation and search for lower electronic states in our DFT code (144 atoms): 39 s on one H100.", "HSE06 relaxation and search for lower electronic states in our DFT code, 2 runs (144 atoms): 34 to 37 s each on one H200.", "HSE06 in our DFT code: both charges' relaxations, the points of both curves, and the searches for lower electronic states (144 atoms): 266 s on one H200.", "HSE06 relaxation of the perfect supercell, and band edges in the primitive cell, in our DFT code (144 atoms): 19 s on one H200.", "HSE06 electron–phonon couplings with the band edges in our DFT code (144 atoms): 210 s on one H200.", "DD-r²SCAN in our DFT code: both charges' relaxations, the points of both curves, and the searches for lower electronic states (144 atoms): 340 s on one H200.", "DD-r²SCAN relaxation of the perfect supercell, and band edges in the primitive cell, in our DFT code (144 atoms): 17 s on one H200.", "HISS in our DFT code: both charges' relaxations, the points of both curves, and the searches for lower electronic states (144 atoms): 374 s on one H200.", "HISS relaxation of the perfect supercell, and band edges in the primitive cell, in our DFT code (144 atoms): 49 s on one H200.", "r²SCAN in our DFT code: both charges' relaxations, the points of both curves, and the searches for lower electronic states (144 atoms): 1,199 s on 32 vCPUs (AMD EPYC).", "r²SCAN relaxation of the perfect supercell, and band edges in the primitive cell, in our DFT code (144 atoms): 20 s on 32 vCPUs (AMD EPYC)."]}